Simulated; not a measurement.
{"property": "hyperfine couplings of a paramagnetic defect, as ESR and ENDOR would see them", "host": "β-Ga₂O₃", "formula": "Ga2O3", "defect": "Sn on a site of Ga next to a vacancy of Ga", "symbol": "Sn_Ga–v_Ga", "charge": -1, "spin_S": "1/2", "lies_on": "site 1 of Ga's 2 kinds (4 O at a mean 1.84 Å in the crystal) and site 1 of Ga's 2 kinds (4 O at a mean 1.84 Å in the crystal)", "method": "Every coupling is calculated by DFT, and not measured, in the plane-wave PAW program VASP 6.6.1 (a patched build), with the tensors as in Szász, Hornos, Marsman and Gali (Phys. Rev. B 88, 075202). Each is under its method's name: the screened hybrid HSE06; DD-PBE0, an unscreened hybrid with a share of 1/ε∞ = 0.265 of exact exchange (with ε∞ from r²SCAN in our DFT code); the meta-GGA r²SCAN; or the GGA PBEsol. With less exact exchange a trapped carrier tends to spread further. The cell has 170 sites, on r²SCAN's lattice from our DFT code, with the Γ point alone, a cutoff of 405 eV and the PAW files Ga_d_GW, O and Sn_d_GW. The starting structure and the spin came from an earlier search over sites, shapes and spins, in r²SCAN and HSE06 in our DFT code. HSE06 relaxed it at that spin, aiming at forces under 0.05 eV/Å. Each method was then made self-consistent at that one structure and spin, from HSE06's orbitals. The contact term includes VASP's perturbative term for the core's polarisation at O, which VASP finds with a GGA's potential in every method. It leaves out the frozen core's polarisation at Ga and Sn. The calculation is scalar-relativistic, with no spin–orbit coupling, and so has no g shift and no orbital term. It has no vibrations either. Nuclear spins, moments and abundances are from EasySpin's table, after Stone (IAEA INDC(NDS)-0658 and 0650).", "lab_check": "For nuclei other than transition-metal guests' own, the method passed its check against 73 measured couplings of 45 centres: HSE06's median error in a coupling's size was 7%, with 65 within 30%. DD-PBE0's was 7%, r²SCAN's 10% and PBEsol's 19%. HSE06's median error in 16 measured quadrupole couplings' sizes was 8%, and 58 of 71 centres had the point group of their source's model. Signs weren't checked, and many of the measured values were read from abstracts or from others' tables. Another 8 measured centres have no finished calculation.", "known_error": "In tests in HSE06 on a few centres, the largest coupling of the atom with the most spin changed by up to 7% in a cell twice as large (5 centres, in SiC, AlN, Si₃N₄ and HfO₂), by up to 3% with a higher cutoff and finer grids (9 centres), and by under 1% when relaxed further (10). In the first two of those tests, weaker couplings changed by up to 11% and 6%. All of those were at the Γ point. For five more centres in smaller cells of InGaZnO₄, In₂O₃ and ZnO, three of them at a mean-value point, the higher cutoff and finer grids changed none by over 4%. In narrower gaps the spin reaches further, and the errors are larger: for Se⁺ in Si, in PBEsol, 512 sites on a mesh changed the nearest Si's coupling by about 20%, and a weaker one by over a factor of two. Each PAW file was tested on a few small radicals or free ions, against all-electron X2C in PySCF in the same functional, with the coupling's operator by our own code. Each isotope below has VASP's error in a for the worst test with s-like spin, and for the worst with pure p or d spin, whose a comes from polarisation alone, where there was such a test. Those errors are percentages of the all-electron HSE06 value, and a positive one lies on the side away from zero. With p or d spin, much of r²SCAN's and PBEsol's difference from HSE06 in a is this error in the core's treatment, so b and the atoms' spins compare the functionals more fairly. The field gradients weren't tested in that way. Quadrupole couplings of B, Zn, Ga, Ge and In may be somewhat off. Searching 61 defects again, with three times the random moves, found a lower state at 7 of their 183 stable charges (4%).", "definitions": "Couplings are for H = S·A·I, with the state's whole spin S, and include the sign of the isotope's magnetic moment. The isotropic part a is the contact term. The axial part b is half of the dipolar principal value of largest size, so an axial tensor has a + 2b along its axis and a − b across it. At g = 2, 28.0 MHz splits a line by 1 mT. Vzz is the electric field gradient's principal value of largest size, and η is |Vxx − Vyy|/|Vzz|. In the methods other than HSE06, b and Vzz are from the principal values whose axes lie nearest to HSE06's. An atom's spin is the net spin, in electrons, of all the space that is nearer to it than to any other atom, so a vacancy's is shared among its neighbours. The parts by angular momentum are those within its PAW sphere, which misses much of a diffuse orbital and can take in some of a neighbour's. Places are in Å from the defect's middle. They and the axes are in the Cartesian frame of the primitive cell below. A small v is a vacancy.", "notes": ["In the search this charge was never the lowest, at any Fermi level in the gap, so it would be seen only out of equilibrium, as after light or irradiation.", "In PBEsol the electrons didn't converge, or VASP stopped with an error, so no values are given there."], "structure_in_HSE06": {"in_words": "One Sn lies between the sites, with 6 O at 2.02 to 2.06 Å. A 4-fold site of Ga is empty, 1.83 Å from the Sn. A 4-fold site of Ga is empty, 1.78 Å from the Sn. The two empty sites are 3.61 Å apart.", "atoms_as_element_x_y_z_spin": ["Sn 0.00 0.00 0.02 0.00", "O 0.38 1.47 -1.35 0.01", "O 0.38 -1.47 -1.34 0.01", "O -1.19 0.01 -3.50 0.93", "O 1.25 -0.03 3.47 0.00", "O -0.40 -1.51 1.31 0.00", "O -0.40 1.51 1.31 0.00", "O -2.05 0.00 -0.20 0.00", "O 2.05 0.00 0.18 0.00"]}, "spin_on_all_atoms_by_element": {"HSE06": {"Ga": -0.02, "O": 1.02, "Sn": 0.0}, "DD-PBE0": {"Ga": -0.02, "O": 1.02, "Sn": 0.0}, "r²SCAN": {"Ga": -0.02, "O": 1.02, "Sn": 0.0}}, "isotopes": {"¹¹⁹Sn": {"I": "1/2", "γ/2π_MHz/T": -15.966, "natural_abundance_percent": 8.59, "tests_on_radicals": {"with s-like spin": {"all_electron_a_in_HSE06_MHz": -4108, "VASP's_error_percent": {"HSE06": -2, "r²SCAN": -3, "PBEsol": 4}}, "with pure p spin": {"all_electron_a_in_HSE06_MHz": -1134, "VASP's_error_percent": {"HSE06": -9, "r²SCAN": -22, "PBEsol": 8}}, "VASP's_error_in_b_in_HSE06_percent": 0}}, "¹⁷O": {"I": "5/2", "γ/2π_MHz/T": -5.774, "Q_barn": -0.0256, "natural_abundance_percent": 0.038, "tests_on_radicals": {"with s-like spin": {"all_electron_a_in_HSE06_MHz": -275, "VASP's_error_percent": {"HSE06": 3, "r²SCAN": 15, "PBEsol": 6}}, "with pure p spin": {"all_electron_a_in_HSE06_MHz": -58.8, "VASP's_error_percent": {"HSE06": 5, "r²SCAN": 69, "PBEsol": 19}}, "VASP's_error_in_b_in_HSE06_percent": 2}}, "⁶⁹Ga": {"I": "3/2", "γ/2π_MHz/T": 10.248, "Q_barn": 0.171, "natural_abundance_percent": 60.108, "tests_on_radicals": {"with s-like spin": {"all_electron_a_in_HSE06_MHz": 1783, "VASP's_error_percent": {"HSE06": -1, "r²SCAN": -3, "PBEsol": 0}}, "with pure p spin": {"all_electron_a_in_HSE06_MHz": -310, "VASP's_error_percent": {"HSE06": 22, "r²SCAN": 31, "PBEsol": 5}}, "VASP's_error_in_b_in_HSE06_percent": -2}}}, "about_the_shells": "No symmetry was imposed on the runs. The approximate point group has those of the crystal's operations that keep the nearby atoms within 0.07 Å (0.2 Å in a flexible network, if its bonds match), and the main spins and their couplings within 15%, in HSE06 or on a mesh if one was run. Spins and tensors are averaged over it, since the supercell and its k-point often have less symmetry than the defect. Where they split like nuclei by more than that, the group found is too low. A shell is the nuclei of one element that lie about as far from the defect's middle and whose principal values match within about 5% of the largest, by symmetry or by chance. Its values are their mean, and its place, neighbours and axis are those of one of them. Only the defect's own atoms, those with the most spin and the most strongly coupled are given, and none that lies nearly as close to the defect's image in the next cell. The values are for one frozen structure, whose spin can be gathered on fewer atoms than ESR finds. A real centre that hops or tunnels between like distortions shows their average, and one on another of the host's sites may differ.", "approximate_point_group": "Cs", "shells": [{"nucleus": "¹¹⁹Sn", "count": 1, "role": "the defect's own", "place_Å": "0.00 0.00 0.02", "from_the_nearest_atom_with_the_most_spin_Å": 3.71, "neighbours": "6 O at 2.02 to 2.06 Å", "spin_on_each_atom": {"HSE06": 0.0, "DD-PBE0": 0.0, "r²SCAN": 0.0}, "isotropic_a_MHz": {"HSE06": 3.3, "DD-PBE0": 3.15, "r²SCAN": 6.7}, "axial_b_MHz": {"HSE06": -0.58, "DD-PBE0": -0.58, "r²SCAN": -0.64}, "principal_values_in_HSE06_MHz": [4.03, 3.74, 2.14], "axis_of_b_in_HSE06": "0.35 0.00 0.94"}, {"nucleus": "¹⁷O", "count": 1, "role": "the one with the most spin in HSE06", "place_Å": "-1.19 0.01 -3.50", "neighbours": "2 Ga at 1.98 to 1.99 Å", "spin_on_each_atom": {"HSE06": 0.934, "DD-PBE0": 0.938, "r²SCAN": 0.896}, "spin_in_its_sphere_in_HSE06": {"s": 0.013, "p": 0.734}, "isotropic_a_MHz": {"HSE06": -45.8, "DD-PBE0": -47.2, "r²SCAN": -102}, "core's_part_of_a_in_HSE06_MHz": 116, "axial_b_MHz": {"HSE06": -135, "DD-PBE0": -136, "r²SCAN": -131}, "principal_values_in_HSE06_MHz": [-317, 90.8, 88.4], "axis_of_b_in_HSE06": "0.86 0.00 0.50", "quadrupole_coupling_eQVzz/h_MHz": {"HSE06": -14.7, "DD-PBE0": -14.8, "r²SCAN": -14.0}, "η_in_HSE06": 0.29}, {"nucleus": "⁶⁹Ga", "count": 2, "place_Å": "-0.80 -1.56 -4.65", "from_the_nearest_atom_with_the_most_spin_Å": 1.99, "neighbours": "6 O at 1.93 to 2.11 Å", "spin_on_each_atom": {"HSE06": -0.007, "DD-PBE0": -0.007, "r²SCAN": -0.008}, "spin_in_its_sphere_in_HSE06": {"s": -0.005, "p": -0.008, "d": 0.001}, "isotropic_a_MHz": {"HSE06": -83.7, "DD-PBE0": -83.1, "r²SCAN": -88.4}, "axial_b_MHz": {"HSE06": -0.75, "DD-PBE0": -0.77, "r²SCAN": -0.93}, "principal_values_in_HSE06_MHz": [-85.2, -83.2, -82.8], "axis_of_b_in_HSE06": "-0.03 0.78 0.63", "quadrupole_coupling_eQVzz/h_MHz": {"HSE06": 10.6, "DD-PBE0": 10.6, "r²SCAN": 10.1}, "η_in_HSE06": 0.27}, {"nucleus": "¹⁷O", "count": 2, "place_Å": "-2.68 -1.46 -5.26", "from_the_nearest_atom_with_the_most_spin_Å": 2.73, "neighbours": "3 Ga at 1.86 to 2.04 Å", "spin_on_each_atom": {"HSE06": 0.026, "DD-PBE0": 0.025, "r²SCAN": 0.035}, "spin_in_its_sphere_in_HSE06": {"s": 0.001, "p": 0.024}, "isotropic_a_MHz": {"HSE06": -3.4, "DD-PBE0": -3.55, "r²SCAN": -4.58}, "core's_part_of_a_in_HSE06_MHz": 4.01, "axial_b_MHz": {"HSE06": -5.09, "DD-PBE0": -4.94, "r²SCAN": -6.5}, "principal_values_in_HSE06_MHz": [-13.6, 1.75, 1.63], "axis_of_b_in_HSE06": "0.48 0.54 0.69", "quadrupole_coupling_eQVzz/h_MHz": {"HSE06": -2.51, "DD-PBE0": -2.51, "r²SCAN": -2.35}, "η_in_HSE06": 0.44}, {"nucleus": "⁶⁹Ga", "count": 1, "place_Å": "0.71 0.01 -7.33", "from_the_nearest_atom_with_the_most_spin_Å": 4.28, "neighbours": "4 O at 1.83 to 1.86 Å", "spin_on_each_atom": {"HSE06": 0.0, "DD-PBE0": 0.0, "r²SCAN": 0.0}, "isotropic_a_MHz": {"HSE06": -4.43, "DD-PBE0": -4.26, "r²SCAN": -6.02}, "axial_b_MHz": {"HSE06": 0.29, "DD-PBE0": 0.29, "r²SCAN": 0.32}, "principal_values_in_HSE06_MHz": [-4.79, -4.67, -3.85], "axis_of_b_in_HSE06": "-0.39 0.00 0.92", "quadrupole_coupling_eQVzz/h_MHz": {"HSE06": 15.5, "DD-PBE0": 15.5, "r²SCAN": 15.1}, "η_in_HSE06": 0.84}, {"nucleus": "⁶⁹Ga", "count": 2, "place_Å": "-4.04 -1.52 -3.99", "from_the_nearest_atom_with_the_most_spin_Å": 3.27, "neighbours": "4 O at 1.83 to 1.86 Å", "spin_on_each_atom": {"HSE06": -0.001, "DD-PBE0": -0.001, "r²SCAN": -0.001}, "isotropic_a_MHz": {"HSE06": -3.52, "DD-PBE0": -3.46, "r²SCAN": -4.22}, "axial_b_MHz": {"HSE06": 0.4, "DD-PBE0": 0.4, "r²SCAN": 0.4}, "principal_values_in_HSE06_MHz": [-4.05, -3.8, -2.72], "axis_of_b_in_HSE06": "0.83 0.49 0.26", "quadrupole_coupling_eQVzz/h_MHz": {"HSE06": 13.6, "DD-PBE0": 13.6, "r²SCAN": 13.4}, "η_in_HSE06": 0.67}], "agreement_between_methods": {"about": "Each is against HSE06. The overlap is 1 − Σ|s − s′|/Σ(|s| + |s′|) over all atoms, and is 1 where their spins are the same. The counts and the mean are over the shells above that have a principal value of 5 MHz or more in HSE06, and the mean is of the changes' sizes, in the principal value whose axis lies nearest to that of HSE06's largest. DD-PBE0 has nearly HSE06's share of exact exchange in this host, so their agreement is little test.", "DD-PBE0": {"overlap_of_the_atoms'_spins": 1.0, "shells_with_the_same_sign_of_a": "3 of 3", "same_strongest_shell": true, "mean_change_in_the_largest_principal_value_percent": 1}, "r²SCAN": {"overlap_of_the_atoms'_spins": 0.96, "shells_with_the_same_sign_of_a": "3 of 3", "same_strongest_shell": true, "mean_change_in_the_largest_principal_value_percent": 17}}, "host_crystal": {"space_group": "C2/m", "primitive_cell_Å": ["0.0000 3.0398 0.0000", "-1.3888 0.0000 5.6410", "6.1283 -1.5199 0.0022"], "supercell_matrix": [[-2, -2, -1], [-4, 1, 0], [1, -1, -2]], "nearest_image_Å": 12.6}, "run_times": ["a rough start in PBEsol or PBEsol+U, an HSE06 relaxation, and the couplings in HSE06 and then in the three other methods, in VASP (169 atoms): 10,351 s on 32 vCPUs (AMD EPYC)."]}